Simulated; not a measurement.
{"material": "amorphous Hf₆₉Sc₃₁ oxynitride with 23% N", "nominal_atomic_percent": {"Hf": 25.99, "N": 14.34, "O": 47.99, "Sc": 11.68}, "how_its_cells_were_made": "The learned potential PET-MAD-S 1.6 cooled 6 melts of about 100 atoms (starting temperature 4200 to 4500 K) at 93 to 98 K/ps, with its pressure corrected to DFT's, to 45% of their starting temperature, and then to 300 K in a few ps. VASP, in r²SCAN+rVV10 without spin, then relaxed each glass's atoms and volume at 0 K. Springs kept the hot anions from pairing. So fast a quench leaves more disorder than a real glass has, and the composition may really crystallise or unmix.", "cell": "Number 1 of 6. One cell's values scatter about the glass's.", "atoms_in_the_cell": {"Hf": 26, "N": 14, "O": 49, "Sc": 12}, "structure": {"method": "A learned potential's quench, last relaxed in r²SCAN+rVV10 by our DFT code.", "cubic_cell_side_angstrom": 10.83, "positions_angstrom": {"Hf": [[3.61, 0.61, 4.47], [9.76, 6.51, 6.52], [4.0, 8.05, 4.8], [1.75, 3.18, 9.59], [3.85, 4.69, 1.64], [6.51, 1.95, 4.81], [9.7, 3.66, 4.17], [6.98, 4.26, 6.84], [6.97, 3.5, 1.52], [1.5, 5.93, 3.67], [8.74, 9.56, 0.16], [1.75, 9.73, 2.77], [7.17, 7.18, 8.3], [7.04, 1.5, 9.11], [9.17, 8.31, 3.02], [9.65, 5.74, 1.61], [5.54, 9.61, 10.33], [6.62, 6.03, 4.11], [0.01, 9.42, 5.48], [10.5, 7.45, 9.85], [4.63, 4.68, 9.04], [4.36, 9.59, 7.52], [3.51, 1.45, 0.7], [6.49, 6.74, 0.76], [1.99, 6.83, 7.62], [9.07, 0.61, 2.85]], "N": [[10.51, 9.87, 3.31], [6.62, 2.03, 7.07], [9.09, 6.77, 8.48], [2.55, 0.9, 2.45], [6.59, 5.29, 8.69], [1.64, 7.57, 9.51], [9.56, 7.79, 0.95], [1.86, 1.11, 10.14], [7.08, 8.1, 10.17], [10.42, 9.64, 9.83], [3.82, 9.03, 9.48], [7.6, 6.11, 5.97], [0.48, 7.84, 6.61], [3.55, 7.88, 6.75]], "O": [[2.32, 5.39, 5.62], [2.49, 3.39, 0.77], [7.6, 2.07, 2.79], [8.38, 4.59, 2.95], [6.42, 8.89, 7.39], [2.94, 4.22, 3.35], [4.95, 10.01, 5.55], [5.45, 0.75, 3.52], [2.15, 2.24, 4.8], [4.62, 5.86, 10.81], [7.61, 6.98, 2.52], [10.45, 2.01, 3.29], [5.8, 5.18, 2.19], [4.61, 6.17, 4.46], [3.77, 9.56, 3.34], [2.06, 7.86, 3.95], [10.46, 5.49, 10.66], [10.61, 5.16, 5.13], [0.33, 5.43, 7.7], [2.69, 5.08, 8.84], [7.24, 10.78, 10.37], [2.55, 6.26, 1.8], [4.54, 2.15, 5.43], [2.06, 9.11, 0.94], [8.71, 3.74, 7.71], [10.65, 3.04, 9.69], [4.9, 0.03, 0.93], [8.21, 3.05, 5.29], [6.06, 4.06, 4.72], [4.31, 2.8, 9.49], [7.84, 9.79, 2.26], [3.16, 0.36, 7.01], [2.06, 2.71, 7.62], [5.01, 2.91, 1.34], [9.51, 0.59, 0.92], [0.3, 4.46, 2.64], [8.97, 8.44, 5.18], [8.89, 1.09, 8.62], [5.3, 0.34, 8.74], [1.79, 10.39, 4.94], [7.93, 5.21, 0.49], [6.11, 8.22, 4.18], [5.15, 8.26, 1.19], [10.64, 2.62, 5.94], [7.96, 0.36, 4.95], [10.48, 0.1, 6.63], [7.48, 2.89, 10.5], [10.52, 6.85, 3.2], [4.74, 4.15, 7.09]], "Sc": [[8.95, 4.55, 9.48], [7.03, 9.39, 5.56], [4.41, 1.93, 7.53], [4.02, 4.23, 5.16], [8.99, 1.71, 6.71], [3.12, 7.5, 0.18], [1.8, 9.76, 9.86], [10.42, 1.01, 10.0], [1.34, 1.2, 6.35], [5.64, 9.81, 2.57], [1.55, 2.65, 2.9], [1.03, 4.1, 6.5]]}}, "density": {"method": "The volume that VASP's r²SCAN+rVV10 gave after the learned potential's quench.", "known_error": "It was 4% from the measured density (root mean square) in 45 oxide glasses and dense films.", "g_per_cm3": 8.05}, "thermal_conductivity": {"method": "Calculated by the harmonic theory of Allen and Feldman, in r²SCAN+rVV10 without spin, by our plane-wave PAW DFT code. That relaxed the cell's atoms again at its volume, to 0.003 eV/Å, and found its force constants by perturbation theory, at 500 eV and Γ. They were interpolated to 4×4×4 wavevectors, with the long-ranged forces of the Born charges. A mode's diffusivity sums its couplings to the others by the heat flux, and we gave that sum's delta function a Gaussian's standard deviation of 1.1 meV, which is four spacings of the lower half of the modes. The modes have Bose–Einstein statistics, and the structure is frozen at every temperature. Anharmonicity, the long free paths of sound waves, any electrons' heat and a film's interfaces are left out.", "known_error": "It usually reads low, and it failed its check on films. For about 55 bulk oxide glasses at room temperature, it gave a median 0.8 of the measured value, and 0.65 to 1.1 for eight in ten. About a quarter of those were measured as diffusivities, which we multiplied by our own heat capacities. For 19 oxide and nitride films the median was 0.8 too, but that range was 0.5 to 1.6, and it predicted the changes between one laboratory's films no better than assuming none. In–Zn and In–Ga–Zn oxides read 0.45 to 0.75, and no oxide of Hf or Zr could be checked. Other temperatures are nearly unchecked, and the cold values can be much lower still, as Si₃N₄'s was at 100 K.", "at_300_k_w_per_m_k": 0.814, "along_x_y_and_z_at_300_k_w_per_m_k": [0.825, 0.83, 0.786], "by_temperature_w_per_m_k": {"100 K": 0.39, "150 K": 0.546, "200 K": 0.665, "250 K": 0.752, "300 K": 0.814, "400 K": 0.891, "500 K": 0.935, "600 K": 0.96}}, "dielectric_response": {"method": "Perturbation theory in r²SCAN+rVV10 by our DFT code, on a shifted 2×2×2 mesh, with the ions' part from the harmonic modes at Γ. One soft mode can dominate that part in a cell.", "known_error": "These weren't themselves checked against measurements. In 356 oxide cells both constants were a median 2% above those of a method in VASP, whose static constant erred by about 25% against measured oxides. That one was 1.6 to 1.8 times too high for five of nine films with much La or Zr, and only 0.4 to 0.6 of the four highest measured constants, those of Nb₂O₅, SrTa₂O₆, LaLuO₃ and a bismuth borate.", "electronic_dielectric_constant": 5.06, "static_dielectric_constant": 22.9, "mean_born_charges_e": {"Hf": 4.81, "N": -3.15, "O": -2.59, "Sc": 3.85}}, "run_times": ["r²SCAN+rVV10 relaxation, perturbation theory with a field and Allen–Feldman sums in our DFT code (101 atoms): 897 s on 16 vCPUs (AMD EPYC)."]}